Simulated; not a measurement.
{"formula": "Y3ZnN", "space_group": "Pm-3m", "property": "surface energy and work function", "of": {"face": "(1 0 0)", "terminations": ["Y2N, with YZn at 2.38 Å beneath it as cut", "YZn, with Y2N at 2.38 Å beneath it as cut"]}, "method": {"name": "r²SCAN on a slab", "program": "dft", "known_error": "In our r²SCAN tests, work functions were 0.2 eV too low on average and up to 0.7 (37 faces of 16 crystals), and five elements' mean surface energies within 21% of measurement; compounds' are untested."}, "notes": ["The surface stress is rough: in our test on one face of a metal, it went from 0.8 to 1.9 N/m with the mesh and the thickness.", "The cut breaks 17.6 Y–Y (3.37 Å), 17.6 Y–Zn (3.37 Å) and 4.4 Y–N (2.38 Å) bonds per nm², for the two new faces together.", "The slab's two sides differ, so its energy and stress are their means, and any pair of numbers is in the order of the terminations.", "The slab is bare and stoichiometric. A learned potential (PET-OMat) chose its cut and starting positions, from which r²SCAN relaxed it, with its middle held. A reconstruction may have been missed, and no other thickness was tried."], "caution": "The crystal's structure or ground state is in some doubt; see the notes after the results.", "values": {"mean_surface_energy_J_per_m2": 1.07, "work_function_eV": [3.11, 2.52], "mean_tensile_surface_stress_averaged_over_directions_N_per_m": 0.8, "outer_atoms_move_out_from_slab_middle_A": [{"Y": 0.06, "N": -0.07}, {"Y": -0.1, "Zn": -0.54}]}, "structure": {"cell": {"a": 4.764}, "sites": [["Y", "3c", 0, 0.5, 0.5], ["Zn", "1a", 0, 0, 0], ["N", "1b", 0.5, 0.5, 0.5]], "relaxed_in": "r²SCAN", "starting_structure": "a calculated one from the Alexandria database", "slab": {"atoms": 15, "thickness_A": 14.3, "surface_cell": {"a": 4.76, "b": 4.76, "gamma": 90.0}}}, "ground_state": {"method": "r²SCAN", "program": "dft", "energy_above_hull_meV_per_atom": 54, "magnetic_order": "none"}, "notes_on_the_results": {"notes": ["The remaining notes are on the crystal's structure and ground state.", "The crystal lies 54 meV per atom above another structure of this formula, one from Alexandria in space group Pnma."]}, "run_times": {"this_property": ["The learned potential PET-OMat, first guess at the structure, which DFT may not use (5 atoms): 8 s on 4 vCPUs (Intel Xeon).", "The learned potential PET-OMat, screening and relaxations of candidate slabs, 3 runs (at most 112 atoms): from 60 s (1 face) to 2.8 min (7 faces) on 16 vCPUs (Intel Xeon), summing to 4.9 min.", "r²SCAN relaxation in a fixed cell, 5 runs (cell with vacuum): from 25 s (15 atoms, 64 k-points, 5 steps) to 5.3 min (60 atoms, 16 k-points, 9 steps) on 16 vCPUs, summing to 10 min.", "r²SCAN single point, 4 runs: from 16 s (5 atoms, 2,016 k-points) to 84 s (5 atoms, 2,232 k-points) on 4 vCPUs (Intel Xeon), summing to 3.2 min.", "r²SCAN single point, 5 runs: from 43 s (30 atoms, 72 k-points, cell with vacuum) to 5.0 min (60 atoms, 36 k-points, cell with vacuum) on 16 vCPUs, summing to 9.1 min.", "Together these used 6.7 vCPU-hours.", "These runs were for 5 cuts of its faces together."]}}